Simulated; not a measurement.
{"formula": "C22H10N8PtS8", "space_group": "P-1", "property": "electric field gradients and quadrupole couplings", "method": {"name": "r²SCAN+rVV10", "program": "dft", "known_error": "In our tests on 74 crystals, 83 quadrupole couplings of various elements lay typically 10% from the measured ones, and within 25% four times in five, though small ones can be far off."}, "notes": ["The gradients are for atoms at rest. Vzz is the tensor's principal value of largest size. A coupling is the size of eQVzz/h, for the isotope's tabulated quadrupole moment Q (Stone, IAEA, INDC(NDS)-0833, 2021). A site's number counts its element's sites in the structure's order.", "Spin–orbit coupling is left out, which can move the gradients at and beside Pt. In our tests it moved some heavy elements' by next to nothing, and Bi's in Bi₂Se₃ by over half.", "Our tests had no ²H, and no ¹⁴N in a molecule. Where water or a CH₃, NH₃ or NH₄ group turns, a measured coupling is an average, and can be far smaller."], "caution": "Some of these results are doubtful; see the notes after them.", "values": {"sites": {"Pt": {"Vzz_1e21_V_per_m2": null}, "C1": {"Vzz_1e21_V_per_m2": 0.91, "asymmetry": 0.35}, "C2": {"Vzz_1e21_V_per_m2": -3.32, "asymmetry": 0.08}, "C3": {"Vzz_1e21_V_per_m2": -0.94, "asymmetry": 0.35}, "C4": {"Vzz_1e21_V_per_m2": 3.1, "asymmetry": 0.17}, "C5": {"Vzz_1e21_V_per_m2": 3.07, "asymmetry": 0.06}, "C6": {"Vzz_1e21_V_per_m2": -3.48, "asymmetry": 0.1}, "C7": {"Vzz_1e21_V_per_m2": -2.71, "asymmetry": 0.47}, "C8": {"Vzz_1e21_V_per_m2": 3.3, "asymmetry": 0.1}, "C9": {"Vzz_1e21_V_per_m2": -1.99, "asymmetry": 0.92}, "C10": {"Vzz_1e21_V_per_m2": 3.22, "asymmetry": 0.17}, "C11": {"Vzz_1e21_V_per_m2": 2.95, "asymmetry": 0.14}, "N1": {"Vzz_1e21_V_per_m2": -7.85, "asymmetry": 0.27, "Vzz_axis": "towards a neighbouring C", "isotope": "14N", "quadrupole_coupling_size_MHz": 3.88, "highest_NQR_line_MHz": 3.17}, "N2": {"Vzz_1e21_V_per_m2": -7.11, "asymmetry": 0.46, "Vzz_axis": "at 49° to its shortest bond (to C)", "isotope": "14N", "quadrupole_coupling_size_MHz": 3.51, "highest_NQR_line_MHz": 3.04}, "N3": {"Vzz_1e21_V_per_m2": -7.52, "asymmetry": 0.2, "Vzz_axis": "towards a neighbouring C", "isotope": "14N", "quadrupole_coupling_size_MHz": 3.72, "highest_NQR_line_MHz": 2.97}, "N4": {"Vzz_1e21_V_per_m2": -7.32, "asymmetry": 0.4, "Vzz_axis": "at 51° to its shortest bond (to C)", "isotope": "14N", "quadrupole_coupling_size_MHz": 3.62, "highest_NQR_line_MHz": 3.08}, "H1": {"Vzz_1e21_V_per_m2": 2.89, "asymmetry": 0.05, "isotope": "2H", "quadrupole_coupling_size_MHz": 0.199, "highest_NQR_line_MHz": 0.152}, "H2": {"Vzz_1e21_V_per_m2": 2.92, "asymmetry": 0.05, "isotope": "2H", "quadrupole_coupling_size_MHz": 0.202, "highest_NQR_line_MHz": 0.154}, "H3": {"Vzz_1e21_V_per_m2": 2.9, "asymmetry": 0.05, "isotope": "2H", "quadrupole_coupling_size_MHz": 0.2, "highest_NQR_line_MHz": 0.153}, "H4": {"Vzz_1e21_V_per_m2": 2.86, "asymmetry": 0.06, "isotope": "2H", "quadrupole_coupling_size_MHz": 0.198, "highest_NQR_line_MHz": 0.151}, "H5": {"Vzz_1e21_V_per_m2": 2.84, "asymmetry": 0.05, "isotope": "2H", "quadrupole_coupling_size_MHz": 0.197, "highest_NQR_line_MHz": 0.15}, "S1": {"Vzz_1e21_V_per_m2": 15.4, "asymmetry": 0.31, "isotope": "33S", "quadrupole_coupling_size_MHz": 25.9, "highest_NQR_line_MHz": 13.2}, "S2": {"Vzz_1e21_V_per_m2": 19.2, "asymmetry": 0.49, "isotope": "33S", "quadrupole_coupling_size_MHz": 32.3, "highest_NQR_line_MHz": 16.8}, "S3": {"Vzz_1e21_V_per_m2": 17.3, "asymmetry": 0.28, "isotope": "33S", "quadrupole_coupling_size_MHz": 29.1, "highest_NQR_line_MHz": 14.7}, "S4": {"Vzz_1e21_V_per_m2": 15.3, "asymmetry": 0.28, "isotope": "33S", "quadrupole_coupling_size_MHz": 25.7, "highest_NQR_line_MHz": 13.0}}}, "structure": {"cell": {"a": 6.576, "b": 9.976, "c": 10.236, "alpha": 87.26, "beta": 78.2, "gamma": 79.47}, "sites": [["Pt", "1a", 0, 0, 0], ["C", "2i", 0.0422, 0.703, 0.1196], ["C", "2i", 0.1079, 0.5848, 0.192], ["C", "2i", 0.147, 0.2789, 0.9236], ["C", "2i", 0.1594, 0.136, 0.5669], ["C", "2i", 0.16, 0.2669, 0.5149], ["C", "2i", 0.2621, 0.3871, 0.9072], ["C", "2i", 0.3234, 0.9367, 0.689], ["C", "2i", 0.3189, 0.3374, 0.5282], ["C", "2i", 0.3209, 0.074, 0.6315], ["C", "2i", 0.4812, 0.1444, 0.6438], ["C", "2i", 0.4791, 0.276, 0.5931], ["N", "2i", 0.1548, 0.4905, 0.2573], ["N", "2i", 0.1812, 0.8618, 0.6748], ["N", "2i", 0.3508, 0.4785, 0.8946], ["N", "2i", 0.4735, 0.8855, 0.7595], ["H", "2i", 0.0342, 0.082, 0.5583], ["H", "2i", 0.0368, 0.3155, 0.4637], ["H", "2i", 0.3164, 0.4396, 0.487], ["H", "2i", 0.3973, 0.6696, 0.3951], ["H", "2i", 0.3946, 0.9044, 0.3059], ["S", "2i", 0.1979, 0.8273, 0.0966], ["S", "2i", 0.2054, 0.7143, 0.7454], ["S", "2i", 0.2559, 0.1286, 0.9913], ["S", "2i", 0.4594, 0.741, 0.8265]], "relaxed_in": "r²SCAN+rVV10", "starting_structure": "a measured one from the Crystallography Open Database"}, "ground_state": {"method": "r²SCAN+rVV10", "program": "dft", "energy_above_hull_meV_per_atom": 327, "magnetic_order": "none"}, "notes_on_the_results": {"notes": ["In 10²¹ V/m², Vzz comes out as −13.1 (asymmetry 0.92) at Pt. That isn't given as a value, since it's what is left of large parts that cancel, on which our codes have disagreed.", "By Löwdin's projections, N1's p orbital along the axis of Vzz holds 1.49 electrons, and the two across it 1.11 each on average; N3's p orbital along the axis of Vzz holds 1.48 electrons, and the two across it 1.12 each on average; N4's p orbital along the axis of Vzz holds 1.55 electrons, and the two across it 1.19 each on average. These counts move charge from anions to cations, so they compare only between sites with like neighbours, and to about 0.03 electron. In our tests such counts followed large changes of a gradient, but not always those of about 10%.", "Where the asymmetry is near 1, Vzz's sign and axis say little.", "The remaining notes are on the crystal's structure and ground state.", "In our tests on crystals of molecules, so narrow a gap in r²SCAN+rVV10 was typically 25 to 40% narrower than HSE06's."]}, "run_times": {"this_property": ["r²SCAN+rVV10 single point with electric field gradients (49 atoms, 72 k-points): 28 s on 16 vCPUs (AMD EPYC).", "r²SCAN+rVV10 single point (49 atoms, 72 k-points): 51 s on 16 vCPUs (AMD EPYC).", "Together these used 21 vCPU-minutes."]}}